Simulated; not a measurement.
{"material": "amorphous Si₆₅N₂₉O₆ at 2.577 g/cm³", "family": "covalent amorphous films", "design": {"base": "Si", "second": "O", "second_percent": 6, "third": "N", "third_percent": 29, "fourth": null, "fourth_percent": 0, "packing": 98}, "nominal_atomic_percent": {"N": 29.0, "O": 6.0, "Si": 65.0}, "method": "One cell of this glass, which learned potentials quenched from the melt and DFT then relaxed. One cell's values scatter about the glass's. Springs hindered gas molecules from forming while it was hot, and where there is Si they also hinder any O from bonding to C or H. The density is an input. So fast a quench leaves far more dangling bonds than a real film has, and the composition may really crystallise or unmix. VASP then calculated the cells in r²SCAN+rVV10 at one k-point, without spin. A cell counts as relaxed if no force is over 0.15 eV/Å. A learned potential proposes how the ions follow a strain or a field, and directions in which it slides are pinned. That can leave one cell's modulus a fifth too high. The moduli are Voigt's averages, an upper bound. Neighbours are counted within 0.4 Å of the sum of their covalent radii but not across four-membered rings, and their means are over the atoms other than hydrogen. The mean bond length averages each kind of bond's median, and leaves out bonds to hydrogen. The formation energy is from the elements' crystals and molecules, whose runs had their own cutoff and k-meshes, with no correction. The electrons' responses are plain r²SCAN's. The spectrum is of independent electrons on a finer mesh, with the empty bands raised by HSE06's shift. The index is at 633 nm, from ε∞ in a finite field, with that spectrum's dispersion. A defect's absorption can pull a cell's index below √ε∞.", "check_against_measurements": {"summary": "Against measurements on deposited films, at their measured densities, this method's mean error, and its root-mean-square error in a change, were: Young's modulus 15% high and 31% (9 cases, and 4 with no value); index 31% high and 76% (10 cases, and 7 with no value); dielectric constant κ 4% low and 23% (13 cases, and 1 with no value). Over amorphous materials of all sorts, they were 1% high and 2% for 50 bond lengths, and 1% high and 13% for 53 coordination numbers. The index did no better than predicting no change. No formation energy or thermal conductivity was compared.", "properties": {"Young's modulus": {"bar": "missed, with an error in a change of 31%, against a bar of 22% and 143% for predicting no change", "least_change_taken_as_resolved": "37%"}, "dielectric constant κ": {"bar": "missed, with an error in a change of 23%, against a bar of 15% and 40% for predicting no change", "least_change_taken_as_resolved": "27%"}, "mean bond length": {"bar": "missed, with an error in a change of 2.7% among films, against a bar of 2% and 22% for predicting no change", "least_change_taken_as_resolved": "4%"}, "mean coordination number": {"bar": "missed, with an error in a change of 13% (15% among films), against a bar of 10% and 69% for predicting no change", "least_change_taken_as_resolved": "17%"}}, "failed": {"refractive index": "an error in a change of 76%, against a bar of 3.5% and 18% for predicting no change"}}, "atoms_in_the_cell": {"N": 30, "O": 6, "Si": 67}, "density_g_per_cm3": 2.577, "youngs_modulus_gpa": 150.478, "mean_coordination": 3.495, "mean_bond_length_angstrom": 2.011, "formation_energy_ev_per_atom": -0.622, "pressure_gpa": -0.633, "bulk_modulus_gpa": 91.388, "shear_modulus_gpa": 61.391, "electronic_dielectric_constant": 9.419, "hse06_gap_between_levels_at_gamma_ev": 1.166, "failures": [], "structure_from_the_learned_potential": {"cubic_cell_side_angstrom": 11.561, "positions_angstrom": {"N": [[0.01, 7.991, 2.595], [2.554, 10.437, 10.882], [5.495, 0.086, 2.672], [2.387, 1.575, 11.149], [7.79, 5.128, 8.832], [7.575, 11.169, 4.663], [1.96, 7.944, 0.591], [5.013, 5.745, 8.888], [11.325, 2.809, 11.362], [7.019, 6.634, 2.037], [1.633, 8.596, 9.637], [8.674, 9.82, 10.728], [2.972, 0.204, 1.815], [5.026, 0.399, 11.43], [9.876, 0.577, 0.385], [6.496, 8.83, 0.449], [7.892, 10.786, 1.758], [6.94, 2.22, 1.343], [6.371, 8.993, 3.353], [9.097, 8.331, 1.479], [9.074, 1.317, 3.111], [4.371, 7.901, 1.755], [10.447, 10.47, 2.623], [11.298, 9.658, 0.124], [4.267, 8.382, 10.421], [6.296, 4.427, 11.078], [4.532, 2.665, 1.182], [6.929, 7.815, 9.43], [3.679, 5.817, 11.436], [8.578, 2.728, 10.292]], "O": [[3.599, 10.06, 8.191], [5.632, 11.036, 6.676], [6.063, 10.283, 9.666], [4.753, 0.78, 8.751], [3.29, 0.542, 6.467], [4.012, 3.508, 10.156]], "Si": [[0.182, 4.529, 11.036], [8.033, 9.443, 0.693], [8.057, 1.519, 9.09], [2.286, 4.868, 0.561], [3.48, 8.72, 3.109], [9.372, 0.054, 2.0], [0.796, 1.53, 0.227], [0.473, 9.108, 7.137], [1.057, 2.142, 4.241], [10.101, 7.058, 9.747], [10.634, 9.053, 1.668], [8.429, 2.61, 2.158], [0.212, 8.543, 4.3], [3.322, 2.949, 11.546], [0.396, 4.456, 4.05], [3.472, 5.888, 7.975], [10.539, 3.628, 7.243], [9.634, 2.318, 0.076], [6.855, 10.668, 3.143], [0.38, 0.153, 7.468], [0.846, 5.112, 6.272], [8.492, 8.655, 9.375], [6.746, 3.92, 5.805], [6.109, 8.338, 5.019], [1.392, 0.732, 2.351], [4.181, 5.351, 3.962], [8.328, 2.449, 6.758], [7.897, 4.35, 10.38], [4.449, 3.365, 5.287], [8.784, 0.898, 4.834], [0.597, 7.509, 8.825], [10.084, 8.675, 5.931], [9.946, 0.053, 8.667], [4.781, 4.941, 10.364], [9.289, 6.498, 6.035], [7.921, 4.144, 3.795], [6.051, 8.052, 1.906], [9.652, 5.572, 11.506], [3.274, 1.283, 4.952], [1.24, 5.192, 8.857], [3.292, 0.169, 0.101], [3.889, 7.471, 5.062], [9.755, 5.551, 3.905], [0.244, 10.775, 3.697], [3.611, 7.504, 0.233], [1.012, 2.539, 7.853], [10.139, 10.761, 10.832], [6.951, 10.288, 6.061], [3.13, 9.403, 9.596], [8.788, 6.683, 1.928], [2.128, 5.396, 2.806], [2.788, 3.884, 6.934], [5.869, 0.339, 9.889], [1.314, 9.227, 11.204], [1.638, 7.61, 2.258], [6.211, 5.233, 2.701], [5.963, 3.655, 1.058], [3.887, 11.191, 3.173], [5.544, 1.214, 1.335], [9.419, 5.472, 8.181], [4.302, 11.385, 7.514], [6.584, 6.372, 8.47], [8.785, 9.947, 7.44], [6.971, 6.373, 6.119], [11.114, 0.656, 5.344], [1.656, 7.494, 5.867], [5.908, 8.816, 10.39]]}}, "structure_relaxed_by_dft": {"cubic_cell_side_angstrom": 11.561, "positions_angstrom": {"N": [[0.034, 8.007, 2.588], [2.547, 10.421, 10.834], [5.477, 0.058, 2.66], [2.341, 1.557, 11.179], [7.791, 5.107, 8.847], [7.577, 11.171, 4.66], [1.947, 7.924, 0.564], [5.045, 5.729, 8.922], [11.313, 2.843, 11.37], [7.024, 6.65, 2.054], [1.616, 8.573, 9.605], [8.672, 9.831, 10.726], [2.95, 0.15, 1.803], [5.0, 0.401, 11.42], [9.909, 0.588, 0.392], [6.487, 8.83, 0.447], [7.898, 10.797, 1.755], [6.912, 2.219, 1.395], [6.37, 8.992, 3.36], [9.104, 8.34, 1.47], [9.088, 1.314, 3.119], [4.359, 7.888, 1.743], [10.453, 10.466, 2.613], [11.301, 9.663, 0.111], [4.26, 8.363, 10.407], [6.289, 4.423, 11.126], [4.502, 2.655, 1.179], [6.928, 7.817, 9.429], [3.666, 5.793, 11.437], [8.563, 2.722, 10.309]], "O": [[3.609, 10.027, 8.154], [5.625, 11.059, 6.649], [6.056, 10.275, 9.657], [4.713, 0.757, 8.742], [3.276, 0.529, 6.437], [4.016, 3.481, 10.162]], "Si": [[0.196, 4.582, 11.02], [8.024, 9.45, 0.69], [8.067, 1.514, 9.096], [2.269, 4.87, 0.565], [3.483, 8.69, 3.122], [9.381, 0.052, 2.01], [0.791, 1.62, 0.344], [0.48, 9.117, 7.13], [1.047, 2.166, 4.236], [10.09, 7.053, 9.748], [10.648, 9.052, 1.655], [8.42, 2.602, 2.169], [0.17, 8.528, 4.308], [3.294, 2.937, 11.54], [0.435, 4.489, 4.047], [3.53, 5.944, 7.973], [10.524, 3.638, 7.217], [9.627, 2.33, 0.09], [6.854, 10.668, 3.136], [0.394, 0.213, 7.491], [0.927, 5.158, 6.252], [8.491, 8.648, 9.386], [6.74, 3.904, 5.771], [6.125, 8.328, 5.034], [1.393, 0.695, 2.386], [4.192, 5.358, 3.96], [8.325, 2.457, 6.747], [7.885, 4.35, 10.411], [4.449, 3.343, 5.225], [8.79, 0.902, 4.834], [0.568, 7.477, 8.796], [10.074, 8.657, 5.964], [9.948, 0.052, 8.658], [4.786, 4.921, 10.38], [9.311, 6.467, 6.051], [7.959, 4.163, 3.79], [6.039, 8.053, 1.908], [9.626, 5.588, 11.516], [3.27, 1.257, 4.917], [1.304, 5.207, 8.887], [3.27, 0.138, 0.093], [3.904, 7.458, 5.083], [9.785, 5.574, 3.892], [0.21, 10.76, 3.738], [3.601, 7.489, 0.217], [1.046, 2.674, 7.83], [10.144, 10.762, 10.82], [6.951, 10.304, 6.061], [3.12, 9.365, 9.558], [8.789, 6.692, 1.928], [2.157, 5.401, 2.788], [2.892, 3.92, 6.94], [5.843, 0.331, 9.88], [1.309, 9.208, 11.174], [1.658, 7.614, 2.245], [6.224, 5.251, 2.728], [5.934, 3.655, 1.108], [3.874, 11.135, 3.166], [5.519, 1.207, 1.338], [9.422, 5.436, 8.194], [4.286, 11.371, 7.489], [6.596, 6.359, 8.493], [8.782, 9.95, 7.452], [6.984, 6.37, 6.125], [11.118, 0.681, 5.361], [1.657, 7.509, 5.823], [5.895, 8.807, 10.387]]}}, "run_times": ["melt and quenches on learned NEPs in LAMMPS, and an anneal on PET-MAD-S 1.6, 6 runs (97 to 103 atoms): 4,252 to 5,616 s each on 4 vCPUs (AMD EPYC).", "r²SCAN+rVV10 relaxation in VASP, 6 runs (97 to 103 atoms): 368 to 1,013 s each on 16 vCPUs (AMD EPYC, Intel Xeon).", "r²SCAN response to a field in VASP, 4 runs (97 to 103 atoms): 1,818 to 2,757 s each on 16 vCPUs (AMD EPYC).", "r²SCAN response to a field in VASP (again, by damped steps, as the Born charges had missed their sum rule) (97 atoms): 7,304 s on 16 vCPUs (AMD EPYC).", "r²SCAN+rVV10 force constants in VASP, 4 runs (97 to 103 atoms): 505 to 644 s each on 16 vCPUs (AMD EPYC, Intel Xeon).", "r²SCAN+rVV10 elastic constants in VASP, 6 runs (97 to 103 atoms): 502 to 1,571 s each on 16 vCPUs (AMD EPYC, Intel Xeon).", "HSE06 levels in VASP, 4 runs (97 to 103 atoms): 68 to 137 s each on 16 vCPUs (AMD EPYC, Intel Xeon).", "r²SCAN optical spectrum in VASP, 4 runs (97 to 103 atoms): 257 to 1,072 s each on 16 vCPUs (AMD EPYC, Intel Xeon)."]}